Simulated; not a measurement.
{"formula": "Rb2ZnMnCl6", "space_group": "Fm-3m", "property": "effective masses", "method": {"name": "r²SCAN+U+rVV10 without spin–orbit coupling or phonons, as the bare bands' conductivity masses, averaged over each edge's carriers at 300 K", "program": "The DFT code and BoltzTraP2 26.3.1", "known_error": "We have no test on magnets, whose masses depend strongly on the functional and the U."}, "notes": ["The distance to the next band is the least at one k-point, among the states within 0.1 eV of the edge.", "The masses are averaged over magnetic domains.", "The moments are held in their order, which a real crystal may have lost at 300 K. Another order, even of nearly the same energy, can halve or double a heavy mass.", "These masses can depend strongly on the U, and with the same U two codes differed by a quarter in one of our tests. Real carriers in such a crystal may hop as small polarons, which are left out.", "The remaining notes are on the crystal's structure and ground state.", "In our tests on five chlorides and bromides, the gap in r²SCAN with a U was up to 1.5 eV too narrow.", "r²SCAN+U+rVV10 can choose the wrong magnetic order, or give one to a crystal that really has none."], "values": {"electron_mass_mₑ": 0.35, "electron_density_of_states_mass_mₑ": 0.34, "effective_density_of_conduction_states_at_300_K_per_cm3": 5e+18, "distance_to_the_next_conduction_band_of_its_spin_eV": 1.22, "hole_mass_mₑ": 0.73, "hole_density_of_states_mass_mₑ": 1.6, "effective_density_of_valence_states_at_300_K_per_cm3": 5.2e+19, "distance_to_the_next_valence_band_of_its_spin_eV": 0.54}, "structure": {"cell": {"a": 9.932}, "sites": [["Rb", "8c", 0.25, 0.25, 0.25], ["Zn", "4a", 0, 0, 0], ["Mn", "4b", 0.5, 0.5, 0.5], ["Cl", "24e", 0.2466, 0, 0]], "relaxed_in": "r²SCAN+U+rVV10 (U = 1.7 eV on Mn)", "starting_structure": "a calculated one from the Alexandria database"}, "ground_state": {"method": "r²SCAN+U+rVV10", "program": "dft", "energy_above_hull_meV_per_atom": 15, "magnetic_order": "antiferromagnetic"}, "notes_on_the_results": {"notes": ["The magnetic cell is twice as large as the crystal's primitive cell. That folds the bands, so the next band can be the same one, brought from another wavevector."]}, "run_times": {"this_property": ["r²SCAN+U+rVV10 single point with band energies, 7 runs (20 atoms, 108 k-points, spin-polarised): from 17 s (bands at 1 k-point) to 1.7 min (bands at 320 k-points) on 16 vCPUs (Intel Xeon), summing to 6.3 min.", "BoltzTraP2, band interpolation and Boltzmann transport (20 atoms, 4 bands, 203 irreducible k-points): 4 s on 4 vCPUs (Intel Xeon).", "Together these used 1.7 vCPU-hours."]}}